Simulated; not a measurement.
{"formula": "SrZrGeO5", "space_group": "C2/c", "property": "lattice thermal conductivity", "of": {"temperature_K": 300}, "method": {"name": "the phonons' Boltzmann equation with three-phonon, four-phonon and isotope scattering, and wave-like tunnelling between branches, on forces from r²SCAN", "program": "The DFT code, phono3py 4.13 and FourPhonon 1.3, with our own scripts for the force constants", "known_error": "In our test of r²SCAN near 300 K on 7 crystals with such strongly damped phonons, it was typically a factor of 1.4 from the measured value, and mostly too low."}, "notes": ["The crystal is taken as perfectly ordered, and any mixing of its elements on one kind of site, as in a solid solution, would usually lower the conductivity, and greatly if their masses differ widely.", "The conductivity is a mean over directions, for the perfect lattice as it is at 0 K, whether or not that survives to this temperature.", "The force constants were fitted to the forces in 86 randomly displaced supercells, with Born charges found by perturbation theory with r²SCAN.", "The strongest bonds set the cubic forces' share, which says little of a loosely held atom.", "The carriers' medians are weighted by the heat that each mode carries, and that of the free path needn't be the product of the other two. These medians follow whichever modes still carry the heat, so more scattering can raise them.", "Branches are counted from the lowest at each wavevector.", "The phonons' mesh has 490 wavevectors, and a listed mode's share of the heat is that of all its equivalent wavevectors together. The modes nearest Γ also stand for the longer waves that the mesh misses, so their shares, and those of the lowest frequencies, depend on the mesh. The four-phonon rates are sampled at random, so the lifetime and share of a mode that is scattered mostly that way can be far off.", "Tunnelling between branches is in the conductivity, and is left out of the shares of the heat and of the medians.", "Wavevectors q are in the reciprocal axes of the conventional cell.", "The remaining notes are on the crystal's structure and ground state.", "The gap in r²SCAN is typically 20 to 30% too narrow, by our tests."], "caution": "Some of these results are doubtful; see the notes after them.", "values": {"conductivity_W_per_m_K": 2.2, "conductivity_by_axis_W_per_m_K": {"a": 2.4, "b": 1.9, "c": 2.1}, "principal_conductivities_W_per_m_K": [1.9, 1.9, 2.9], "isotopically_pure_conductivity_W_per_m_K": 2.3, "conductivity_in_100_nm_grains_W_per_m_K": 2.0, "conductivity_by_axis_within_one_100_nm_grain_W_per_m_K": {"a": 2.0, "b": 1.7, "c": 2.0}, "frequency_below_which_heat_is_carried_in_100_nm_grains_cm-1": {"50%": 117, "90%": 554}, "percent_of_heat_by_the_lowest_three_branches_in_100_nm_grains": 31, "lattice_thermal_diffusivity_mm2_per_s": 1.0, "isochoric_heat_capacity_MJ_per_m3_K": 2.25, "heat_carriers": {"median_free_path_nm": 3.6, "median_speed_km_per_s": 2.7, "median_lifetime_ps": 1.5, "percent_of_heat_capacity_that_carries_half_the_heat": 3.1}, "frequency_below_which_heat_is_carried_cm-1": {"50%": 93, "90%": 549}, "percent_of_heat_by_frequency_cm-1": {"0 to 100": 52, "100 to 200": 23, "200 to 300": 8, "300 to 400": 4, "400 to 500": 3, "500 to 600": 7, "over 600": 4}, "percent_of_heat_by_branch": {"1": 8, "2": 23, "3": 9, "4": 6, "5": 8, "6": 3, "7 to 48": 43}, "modes_that_carry_the_most_heat": [{"branch": 2, "at": "q = (0, 0, 1/7)", "equivalent_wavevectors": 2, "frequency_cm-1": 26, "speed_km_per_s": 5.0, "lifetime_ps": 42, "percent_of_heat": 7.7}, {"branch": 2, "at": "q = (0, 1/5, 0)", "equivalent_wavevectors": 2, "frequency_cm-1": 26, "speed_km_per_s": 3.4, "lifetime_ps": 29, "percent_of_heat": 2.8}, {"branch": 2, "at": "q = (1/7, 0, −1/7)", "equivalent_wavevectors": 2, "frequency_cm-1": 32, "speed_km_per_s": 5.2, "lifetime_ps": 12, "percent_of_heat": 2.6}, {"branch": 1, "at": "q = (0, 0, 1/7)", "equivalent_wavevectors": 2, "frequency_cm-1": 19, "speed_km_per_s": 3.4, "lifetime_ps": 29, "percent_of_heat": 2.5}, {"branch": 2, "at": "q = (1/7, 1/5, 0)", "equivalent_wavevectors": 4, "frequency_cm-1": 43, "speed_km_per_s": 4.0, "lifetime_ps": 11, "percent_of_heat": 2.4}, {"branch": 2, "at": "q = (1/7, 0, 0)", "equivalent_wavevectors": 2, "frequency_cm-1": 26, "speed_km_per_s": 3.4, "lifetime_ps": 23, "percent_of_heat": 2.1}, {"branch": 5, "at": "q = (1/7, 1/5, 0)", "equivalent_wavevectors": 4, "frequency_cm-1": 69, "speed_km_per_s": 5.6, "lifetime_ps": 3.5, "percent_of_heat": 1.5}, {"branch": 2, "at": "q = (1/7, 0, 1/7)", "equivalent_wavevectors": 2, "frequency_cm-1": 42, "speed_km_per_s": 3.3, "lifetime_ps": 16, "percent_of_heat": 1.0}], "heat_capacity_weighted_anharmonic_linewidth_percent_of_frequency": 4.3, "cubic_forces_at_classical_thermal_displacements_percent_of_harmonic": 16, "four_phonon_percent_of_heat_carrying_phonons_scattering": 15, "tunnelling_percent_of_conductivity": 23}, "structure": {"cell": {"a": 6.985, "b": 9.364, "c": 7.526, "beta": 113.27}, "sites": [["Sr", "4e", 0, 0.3311, 0.25], ["Zr", "4a", 0, 0, 0], ["Ge", "4e", 0, 0.6822, 0.25], ["O", "4e", 0, 0.0754, 0.25], ["O", "8f", 0.1017, 0.2104, 0.6155], ["O", "8f", 0.184, 0.4344, 0.9128]], "relaxed_in": "r²SCAN", "starting_structure": "a calculated one from the Alexandria database"}, "ground_state": {"method": "r²SCAN", "program": "dft", "energy_above_hull_meV_per_atom": 0, "magnetic_order": "none"}, "notes_on_the_results": {"notes": ["The direction of the lowest principal value lies along b.", "The conductivity would be 27% higher without four-phonon scattering, and 1% lower in the relaxation-time approximation.", "Our own correction for the longest sound waves, which phono3py's mesh samples poorly, gives 8% of the conductivity.", "The grains' walls are taken to scatter every phonon. The conductivity in grains includes 0.52 W/(m K) of tunnelling, which was calculated again with the walls' scattering added to the modes' widths. The values by axis within one grain include tunnelling.", "Tunnelling isn't calculated again for the mean values without four-phonon scattering and with one isotope of each element, but is held at 0.52 W/(m K).", "By the fitted force constants, the lowest optical mode at Γ is 52 cm⁻¹, moving the atoms mostly along c, with 66% of its kinetic energy on Sr, 17% on Zr and 13% on O; and the lowest mode of the waves that double the cell, at q = (1/2, 1/2, 0), is 37 cm⁻¹, moving the atoms mostly along c, with 80% of its kinetic energy on Sr. Under 40 cm⁻¹ the fit can be off by tens of cm⁻¹, and can hide a weak instability. A mode can be low because its atoms are heavy, so these shares needn't show which atom is held most loosely.", "At 300 K its phonons are strongly damped. Heat then also shifts their frequencies, which is left out, and can change the value by a third or more.", "A separate calculation of its harmonic spectrum, by frozen waves, found no imaginary mode at its own wavevectors."]}, "run_times": {"this_property": ["Drawing of randomly displaced supercells: 1 s on 4 vCPUs (AMD EPYC).", "r²SCAN single point, 68 runs: from 6 s (48 atoms, 9 k-points) to 18 s (80 atoms, 9 k-points) on 16 vCPUs (AMD EPYC), summing to 14 min.", "r²SCAN single point, 22 runs: from 13 s (48 atoms, 4 k-points) to 23 s (64 atoms, 4 k-points) on 4 vCPUs (AMD EPYC), summing to 6.8 min.", "r²SCAN DFPT permittivity and Born charges with their ground state (16 atoms, 45 k-points, further k-points of its own for the field's response): 20 s on 16 vCPUs (AMD EPYC).", "phono3py and FourPhonon, phonon Boltzmann transport with three-phonon scattering and randomly sampled four-phonon processes, after a fit of force constants to given forces (16 atoms, 490 three-phonon q-points): 7.2 min on 16 vCPUs (AMD EPYC).", "Together these used 6.3 vCPU-hours."]}}